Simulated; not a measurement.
{"formula": "Sr2PbV2O8", "space_group": "R3m", "property": "electric field gradients and quadrupole couplings", "method": {"name": "r²SCAN", "program": "dft", "known_error": "In our tests on 74 crystals, 83 quadrupole couplings of various elements lay typically 10% from the measured ones, and within 25% four times in five, though small ones can be far off."}, "notes": ["The gradients are for atoms at rest. Vzz is the tensor's principal value of largest size. A coupling is the size of eQVzz/h, for the isotope's tabulated quadrupole moment Q (Stone, IAEA, INDC(NDS)-0833, 2021). A site's number counts its element's sites in the structure's order.", "Spin–orbit coupling is left out, which can move the gradients at and beside Pb. In our tests it moved some heavy elements' by next to nothing, and Bi's in Bi₂Se₃ by over half.", "We haven't compared a gradient at Pb with measurement, so the known error doesn't cover it.", "The remaining notes are on the crystal's structure and ground state.", "In our tests on thirteen oxides of pentavalent V, the gap in r²SCAN was from 13% narrower than the measured one to 30% wider, and more often wider.", "With spin–orbit coupling a gap in r²SCAN is usually too narrow, so it needn't be nearer the real one than the gap without."], "caution": "Some of these results are doubtful; see the notes after them.", "values": {"sites": {"Sr1": {"Vzz_1e21_V_per_m2": -9.79, "asymmetry": 0.0, "isotope": "87Sr", "quadrupole_coupling_size_MHz": 72.2, "highest_NQR_line_MHz": 12.0}, "Sr2": {"Vzz_1e21_V_per_m2": -12.2, "asymmetry": 0.0, "isotope": "87Sr", "quadrupole_coupling_size_MHz": 89.8, "highest_NQR_line_MHz": 15.0}, "Pb": {"Vzz_1e21_V_per_m2": -20.4, "asymmetry": 0.0}, "V1": {"Vzz_1e21_V_per_m2": -0.42, "asymmetry": 0.0, "Vzz_axis": "along c (towards a neighbouring O)", "isotope": "51V", "quadrupole_coupling_size_MHz": 0.522, "highest_NQR_line_MHz": 0.112}, "V2": {"Vzz_1e21_V_per_m2": -0.81, "asymmetry": 0.0, "Vzz_axis": "along c (towards a neighbouring O)", "isotope": "51V", "quadrupole_coupling_size_MHz": 1.02, "highest_NQR_line_MHz": 0.218}, "O1": {"Vzz_1e21_V_per_m2": 2.63, "asymmetry": 0.0, "isotope": "17O", "quadrupole_coupling_size_MHz": 1.63, "highest_NQR_line_MHz": 0.489}, "O2": {"Vzz_1e21_V_per_m2": 0.81, "asymmetry": 0.0, "isotope": "17O", "quadrupole_coupling_size_MHz": 0.501, "highest_NQR_line_MHz": 0.15}, "O3": {"Vzz_1e21_V_per_m2": -2.48, "asymmetry": 0.32, "isotope": "17O", "quadrupole_coupling_size_MHz": 1.54, "highest_NQR_line_MHz": 0.452}, "O4": {"Vzz_1e21_V_per_m2": -1.99, "asymmetry": 0.9, "isotope": "17O", "quadrupole_coupling_size_MHz": 1.23, "highest_NQR_line_MHz": 0.331}}}, "structure": {"cell": {"a": 5.637, "c": 20.158}, "sites": [["Sr", "3a", 0, 0, 0], ["Sr", "3a", 0, 0, 0.2007], ["Pb", "3a", 0, 0, 0.4032], ["V", "3a", 0, 0, 0.6061], ["V", "3a", 0, 0, 0.7954], ["O", "3a", 0, 0, 0.5219], ["O", "3a", 0, 0, 0.8792], ["O", "9b", 0.1656, 0.8344, 0.7668], ["O", "9b", 0.1681, 0.8319, 0.301]], "relaxed_in": "r²SCAN", "starting_structure": "a calculated one, made by putting other elements into a structure from the Materials Project or the Crystallography Open Database and relaxing it with the learned potential PET-OMat"}, "ground_state": {"method": "r²SCAN", "program": "dft", "energy_above_hull_meV_per_atom": 4, "magnetic_order": "none"}, "notes_on_the_results": {"notes": ["By Löwdin's projections, V1's d orbitals hold 3.31 electrons, and dxy + dx²−y² − (dxz + dyz)/2 − dz² is −0.01, with z along the axis of Vzz; V2's d orbitals hold 3.30 electrons, and dxy + dx²−y² − (dxz + dyz)/2 − dz² is −0.03, with z along the axis of Vzz. These counts move charge from anions to cations, so they compare only between sites with like neighbours, and to about 0.03 electron. A positive imbalance makes Vzz more positive, but uneven p orbitals, which aren't counted, often outweigh it.", "Where the asymmetry is near 1, Vzz's sign and axis say little."]}, "run_times": {"this_property": ["r²SCAN single point with electric field gradients (13 atoms, 245 k-points): 10 s on 4 vCPUs (AMD EPYC).", "r²SCAN single point (13 atoms, 245 k-points): 30 s on 4 vCPUs (Intel Xeon).", "Together these used 2.7 vCPU-minutes."]}}